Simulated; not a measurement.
{"formula": "Sc2Ti4Zn3N3", "space_group": "C2/c", "property": "relaxed structure and formation energy", "method": {"name": "r²SCAN", "program": "dft", "known_error": "On compounds other than oxides and halides in our tests, it missed measured formation enthalpies by 0.06 eV per atom and volumes by 1.6% on average. Its competing phases and elements may have used any of our builds. Put on one zero, their energies agreed within 0.13 meV per atom in nine of ten, but about one magnetic run in fifty ended in another state."}, "notes": ["A learned potential took the relaxation's first steps, and DFT finished it. No distortion of lower symmetry was looked for, except any that an order of spins or orbitals brings, so the crystal may be unstable against one.", "The hull is built from a list of measured and predicted phases of these elements, in the same method. Most of those were relaxed by a learned potential and then loosely by DFT, which in a few left the potential's cell as it was.", "In our tests the cohesive energies of 22 transition metals missed by 0.4 eV per atom on average, and a compound carries its elements' errors in proportion.", "The states at the Fermi level are averaged over about 0.1 eV.", "A label such as Ti1 counts that element's sites, in the structure's order.", "Our list of phases has no other structure of this formula, so none was compared."], "structure": {"cell": {"a": 9.149, "b": 5.288, "c": 13.816, "beta": 102.87}, "sites": [["Sc", "8f", 0.0461, 0.0813, 0.8948], ["Ti", "8f", 0.1093, 0.4105, 0.079], ["Ti", "8f", 0.2268, 0.419, 0.421], ["Zn", "4e", 0, 0.4397, 0.25], ["Zn", "8f", 0.2375, 0.1532, 0.2504], ["N", "4c", 0.25, 0.25, 0], ["N", "8f", 0.0835, 0.2505, 0.5001]], "relaxed_in": "r²SCAN", "before_relaxation": {"source": "a calculated one from the Open Quantum Materials Database", "space_group": "C2/c", "cell": {"a": 9.199, "b": 5.313, "c": 13.836, "beta": 102.82}, "sites": [["Sc", "8f", 0.0462, 0.0811, 0.8952], ["Ti", "8f", 0.1094, 0.4108, 0.0788], ["Ti", "8f", 0.2265, 0.4189, 0.4211], ["Zn", "4e", 0, 0.4387, 0.25], ["Zn", "8f", 0.2375, 0.153, 0.2503], ["N", "4c", 0.25, 0.25, 0], ["N", "8f", 0.083, 0.2493, 0.5001]]}}, "values": {"formation_energy_eV_per_atom": -1.224, "energy_above_hull_meV_per_atom": 0, "cohesive_energy_eV_per_atom": 5.02, "band_gap_eV": 0.0, "states_at_fermi_level_per_eV_per_atom": 0.34, "unenhanced_sommerfeld_coefficient_mJ_per_K2_per_mol_of_atoms": 0.81, "density_g_per_cm3": 5.3, "volume_Å3_per_atom": 13.58, "magnetic_order": "none", "dimensions_of_bonding": 3, "is_polar": false, "nearest_neighbours_Å": {"Ti–N": 2.04, "Sc–N": 2.25, "Zn–Zn": 2.65}, "neighbours": {"Sc": "3 N (1 at 2.25, 1 at 2.26 and 1 at 2.28 Å), 8 Ti at 3.02 to 3.10 Å, 6 Zn at 3.16 to 3.42 Å and 1 Sc at 3.32 Å", "Ti1 and Ti2": "3 N at 2.04 to 2.08 Å, 3 Zn at 2.76 to 2.78 Å, 5 Ti at 2.78 to 3.08 Å and 4 Sc at 3.02 to 3.10 Å", "Zn1 and Zn2": "4 Zn at 2.65 Å, 4 Ti at 2.76 to 2.78 Å and 4 Sc at 3.16 to 3.42 Å", "N1 and N2": "4 Ti at 2.04 to 2.08 Å and 2 Sc at 2.25 to 2.28 Å [NTi₄Sc₂ octahedron, angles 84 to 97°]"}, "lowest_mixture_of_other_formulas": [{"formula": "Ti3ZnN", "space_group": "Cmcm", "share_of_atoms": 0.347, "formation_energy_eV_per_atom": -1.005, "structure_is_from": "the Materials Project"}, {"formula": "Ti3Zn3N", "space_group": "Fd-3m", "share_of_atoms": 0.292, "formation_energy_eV_per_atom": -0.807, "structure_is_from": "the Materials Project"}, {"formula": "ScN", "space_group": "Fm-3m", "share_of_atoms": 0.278, "formation_energy_eV_per_atom": -2.18, "structure_is_from": "the Materials Project"}, {"formula": "ScZn2", "space_group": "P6/mmm", "share_of_atoms": 0.083, "formation_energy_eV_per_atom": -0.407, "structure_is_by_analogy": true}], "energy_above_that_mixture_meV_per_atom": 0}, "notes_on_the_results": {"notes": ["Through its 3 N, Sc shares edges with 1 Sc and 2 Ti, and corners with 1 Sc (Sc–N–Sc 180°) and 8 Ti. Through its 3 N, each Ti shares edges with 1 Sc and 2 Ti, and corners with 4 Sc and 5 Ti (Ti–N–Ti 94 to 180°). That count leaves out Zn.", "The formation energy is relative to hcp Sc (ferromagnetic in r²SCAN, unlike the real metal; the moments lower that metal by about 40 meV per Sc atom), ω-Ti (lower in r²SCAN than its usual form), hcp Zn and N₂ molecules.", "No lower state came from starting with parallel or opposed spins."]}, "run_times": {"relaxation_and_ground_state": ["The learned potential PET-MAD, first guess at the structure, which DFT may not use (24 atoms): 9 s on 4 vCPUs (AMD EPYC).", "r²SCAN single point, 12 runs: from 11 s (24 atoms, 96 k-points, light settings) to 37 s (24 atoms, 96 k-points, spin-polarised, light settings) on 16 vCPUs (AMD EPYC), summing to 4.0 min.", "r²SCAN relaxation (24 atoms, 120 k-points, 5 steps): 14 s on 16 vCPUs (AMD EPYC).", "r²SCAN single point with band energies (24 atoms, 160 k-points, bands at 215 k-points): 39 s on 16 vCPUs (Intel Xeon).", "Together these used 79 vCPU-minutes."]}}